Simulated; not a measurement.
{"formula": "VMoPd4", "space_group": "P4/mmm", "property": "relaxed structure and formation energy", "method": {"name": "r²SCAN", "program": "dft", "known_error": "On magnetic metals in our tests, it missed measured formation enthalpies by 0.08 eV per atom and volumes by 2% on average. Its competing phases and elements may have used any of our builds. Put on one zero, their energies agreed within 0.13 meV per atom in nine of ten, but about one magnetic run in fifty ended in another state."}, "notes": ["A learned potential took the relaxation's first steps, and DFT finished it. No distortion of lower symmetry was looked for, except any that an order of spins or orbitals brings, so the crystal may be unstable against one.", "The hull is built from a list of measured and predicted phases of these elements, in the same method. Most of those were relaxed by a learned potential and then loosely by DFT, which in a few left the potential's cell as it was.", "In our tests the cohesive energies of 22 transition metals missed by 0.4 eV per atom on average, and a compound carries its elements' errors in proportion.", "The states at the Fermi level are averaged over about 0.1 eV.", "A label such as Pd1 counts that element's sites, in the structure's order.", "The formation energy is relative to bcc V, bcc Mo and fcc Pd (ferromagnetic in r²SCAN, unlike the real metal; the moments lower that metal by about 10 meV per Pd atom).", "Our list of phases has no other structure of this formula, so none was compared.", "r²SCAN can give a metal moments that are too large, or that the real one lacks, and can choose the wrong order."], "caution": "Some of these results are doubtful; see the notes after them.", "values": {"formation_energy_eV_per_atom": -0.182, "energy_above_hull_meV_per_atom": 23, "cohesive_energy_eV_per_atom": 4.63, "band_gap_eV": 0.0, "states_at_fermi_level_per_eV_per_atom": 0.65, "unenhanced_sommerfeld_coefficient_mJ_per_K2_per_mol_of_atoms": 1.52, "density_g_per_cm3": 10.74, "volume_Å3_per_atom": 14.75, "magnetic_order": "antiferromagnetic", "kind_of_order_is_decided_in_this_method": true, "net_moment_μB_per_formula_unit": 0.0, "dimensions_of_bonding": 3, "is_polar": false, "nearest_neighbours_Å": {"V–Pd": 2.68, "Mo–Pd": 2.74}, "neighbours": {"V": "8 Pd at 2.68 Å and 4 V at 2.75 Å [cuboctahedron]", "Mo": "8 Pd at 2.74 Å and 4 Mo at 2.75 Å [cuboctahedron]", "Pd1": "4 Mo at 2.74 Å and 8 Pd (4 at 2.75 and 4 at 2.85 Å) [cuboctahedron]", "Pd2": "4 V at 2.68 Å and 8 Pd (4 at 2.75 and 4 at 2.85 Å) [cuboctahedron]"}, "lowest_mixture_of_other_formulas": [{"formula": "VPd3", "space_group": "I4/mmm", "share_of_atoms": 0.667, "formation_energy_eV_per_atom": -0.278, "structure_is_from": "the Materials Project"}, {"formula": "MoPd2", "space_group": "Immm", "share_of_atoms": 0.25, "formation_energy_eV_per_atom": -0.079, "structure_is_from": "the Materials Project"}, {"formula": "Mo", "share_of_atoms": 0.083}], "energy_above_that_mixture_meV_per_atom": 23}, "structure": {"cell": {"a": 2.75, "c": 11.709}, "sites": [["V", "1a", 0, 0, 0], ["Mo", "1d", 0.5, 0.5, 0.5], ["Pd", "2g", 0, 0, 0.3348], ["Pd", "2h", 0.5, 0.5, 0.1572]], "relaxed_in": "r²SCAN", "before_relaxation": {"source": "a calculated one from the Alexandria database", "space_group": "P4/mmm", "cell": {"a": 2.756, "c": 11.823}, "sites": [["V", "1a", 0, 0, 0], ["Mo", "1d", 0.5, 0.5, 0.5], ["Pd", "2g", 0, 0, 0.3339], ["Pd", "2h", 0.5, 0.5, 0.1543]]}}, "notes_on_the_results": {"notes": ["In its magnetic order, a distortion strains the crystal by up to 0.3%, which is averaged out in the structure that is given."]}, "run_times": {"relaxation_and_ground_state": ["The learned potential PET-OMat, first guess at the structure, which DFT may not use (6 atoms): 9 s on 4 vCPUs (AMD EPYC).", "r²SCAN single point, 13 runs: from 8 s (6 atoms, 98 k-points, spin-polarised) to 29 s (12 atoms, 200 k-points, spin-polarised, light settings) on 4 vCPUs (AMD EPYC), summing to 4.2 min.", "r²SCAN single point, 6 runs (spin-polarised): from 17 s (12 atoms, 800 k-points) to 53 s (24 atoms, 128 k-points, light settings) on 16 vCPUs (AMD EPYC), summing to 2.8 min.", "r²SCAN relaxation (6 atoms, 400 k-points, spin-polarised, 5 steps): 28 s on 4 vCPUs (AMD EPYC).", "r²SCAN relaxation, 3 runs (12 atoms, 200 k-points, spin-polarised): from 12 s (6 steps) to 16 s (5 steps) on 16 vCPUs (AMD EPYC), summing to 43 s.", "r²SCAN single point with band energies (12 atoms, 800 k-points, bands at 213 k-points, spin-polarised): 48 s on 16 vCPUs (AMD EPYC).", "Together these used 89 vCPU-minutes."]}}